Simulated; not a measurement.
{"formula": "BaAu2ZnSn", "space_group": "I-4m2", "property": "electric field gradients and quadrupole couplings", "method": {"name": "r²SCAN", "program": "dft", "known_error": "These runs use's own PAW data, which differ from the ground state's."}, "notes": ["The gradients are for atoms at rest. Vzz is the tensor's principal value of largest size. A coupling is the size of eQVzz/h, for the isotope's tabulated quadrupole moment Q (Stone, IAEA, INDC(NDS)-0833, 2021).", "Spin–orbit coupling is left out, which can move the gradients at and beside Au and Sn. In our tests it moved some heavy elements' by next to nothing, and Bi's in Bi₂Se₃ by over half."], "caution": "Some of these results are doubtful; see the notes after them.", "structure": {"cell": {"a": 4.654, "c": 11.39}, "sites": [["Ba", "2a", 0, 0, 0], ["Au", "4e", 0, 0, 0.3751], ["Zn", "2c", 0, 0.5, 0.25], ["Sn", "2d", 0, 0.5, 0.75]], "relaxed_in": "r²SCAN", "starting_structure": "a calculated one from the Alexandria database"}, "values": {"sites": {"Ba": {"Vzz_1e21_V_per_m2": 4.56, "asymmetry": 0.0, "isotope": "137Ba", "quadrupole_coupling_size_MHz": 26.0, "highest_NQR_line_MHz": 13.0}, "Au": {"Vzz_1e21_V_per_m2": 20.0, "asymmetry": 0.14, "Vzz_axis": "at right angles to c", "isotope": "197Au", "quadrupole_coupling_size_MHz": 265, "highest_NQR_line_MHz": 133}, "Zn": {"Vzz_1e21_V_per_m2": 3.13, "asymmetry": 0.0, "isotope": "67Zn", "quadrupole_coupling_size_MHz": 9.22, "highest_NQR_line_MHz": 2.77}, "Sn": {"Vzz_1e21_V_per_m2": -8.74, "asymmetry": 0.0}}}, "ground_state": {"method": "r²SCAN", "program": "dft", "energy_above_hull_meV_per_atom": 44, "magnetic_order": "none"}, "notes_on_the_results": {"notes": ["Among the atoms of Au, Vzz lies along 2 different directions.", "By Löwdin's projections in the DFT code, Au's d orbitals hold 9.68 electrons, and dxy + dx²−y² − (dxz + dyz)/2 − dz² is −0.01, with z along the axis of Vzz. These counts move charge from anions to cations, so they compare only between sites with like neighbours, and to about 0.03 electron. A positive imbalance makes Vzz more positive, but uneven p orbitals, which aren't counted, often outweigh it.", "The gradient at Au is less sure than the known error says. Those of linear gold(I) were 11 to 38% too small, and those of square-planar gold(III) up to 1.9 mm/s off, most of all where the measured one is near zero.", "At Ba, Zn and Sn, a coarser mesh of k-points may change the gradient by up to a quarter, or by 0.04 × 10²¹ V/m² where it is small."]}, "run_times": {"this_property": ["r²SCAN single point with electric field gradients (5 atoms, 3,200 k-points): 96 s on 4 vCPUs (Intel Xeon).", "r²SCAN single point with electric field gradients on a coarser k-mesh as a check (5 atoms, 1,600 k-points): 27 s on 4 vCPUs (Intel Xeon).", "r²SCAN single point (5 atoms, 864 k-points): 27 s on 4 vCPUs (AMD EPYC).", "Together these used 10 vCPU-minutes."]}}